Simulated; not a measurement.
{"material": "amorphous SiO₂/largely crystalline HfO₂ with an oxide layer of 75% In and 25% Ho", "family": "dipole layers between amorphous silica and largely crystalline hafnia", "design": {"dopant": "Ho", "codopant": "In", "share": 75}, "added_cations_1e14_per_cm2": {"Ho": 1.81, "In": 5.44}, "method": "Learned potentials made this structure. NEP89 quenched the two films, and PET-MAD relaxed them, and then, with every mass set to 25 u, melted the middle of the stack at 5000 K, held it at 3200 K for 4.5 ps, cooled it to 1400 K in 9 ps and then to 100 K, and relaxed it. r²SCAN in our DFT code at 500 eV (PAW, Γ point, dipole correction) then relaxed it for up to 12 steps, towards 0.12 eV/Å. Atoms tagged 0 stayed where the potentials put them, and those tagged 2 moved as one body. The undoped stacks' and crystalline oxides' values were calculated beforehand in our DFT code, with the same PAW files. A threshold shift is the vacuum step of a blank, which is the same stack with a layer of HfO₂, less this stack's. The learned potential is poor for open 4f shells, so it melted Y in place of Ho, and only the DFT relaxation tells the two apart. There Ho is trivalent, with its 4f electrons held in the core, so their levels are left out of the gap.", "check_against_measurements": "This method missed its check: for six elements, differences between mean shifts were 0.32 V off, where 0.25 was allowed and predicting no change gives 0.44. That supports a large change's direction, and not its size. The other quantities are unchecked. No measured shift was compared for Ho. No measured shift was compared for In.", "limits": "There is no silicon channel, gate metal or fixed charge, and the layer was put at the interface by hand. The potentials have no explicit long-range electrostatics. PET-MAD's energies favour large dipoles more than r²SCAN's do, so it probably exaggerates differences between layers. The slab's free faces can set its gap. The melt's height is fixed by an assumed volume for each oxide, which the added thickness mostly repeats.", "note": "This is one small glass. Its step scatters from glass to glass by 0.6 to 1.2 V, depending on the layer, so only the mean of many is a prediction. A state's shares are as our DFT code divides it among the atoms, and another division would give other shares.", "caution": "Some of these results are doubtful; see the notes after them.", "zero_of_the_shifts": "The blank only adds HfO₂ to HfO₂, which should shift nothing, yet its vacuum step lies 0.26 ± 0.05 V from that of the stack with no layer, for an unknown cause. So the zero of these shifts is unsure by about that much, and those from the blank were mostly more negative than the measured ones. This layer's mean shift is negative from the blank and positive from the stack with no layer, so the calculation doesn't show which way it moves a threshold.", "threshold_shift_of_all_cells_V": {"mean": -0.193, "standard_error": 0.067, "cells": 126, "mean_from_the_stack_with_no_layer": 0.059}, "r2SCAN": {"vacuum_step_hafnia_less_silica_eV": -1.22, "slab_gap_eV": 2.877, "highest_filled_state_shares": {"Si": 0.0, "O": 0.96, "Hf": 0.03, "In": 0.01, "Ho": 0.0}, "lowest_empty_state_shares": {"Si": 0.04, "O": 0.54, "Hf": 0.04, "In": 0.37, "Ho": 0.01}, "threshold_shift_V": 0.599, "largest_force_left_eV_per_angstrom": 0.067, "dopants": {"Ho": {"effective_coordination_number": 4.92, "oxygen_bond_angstrom": 2.207, "share_of_its_oxygens_on_Si": 0.33, "share_of_its_oxygens_on_Hf": 0.67}, "In": {"effective_coordination_number": 5.2, "oxygen_bond_angstrom": 2.169, "share_of_its_oxygens_on_Si": 0.39, "share_of_its_oxygens_on_Hf": 0.65}}, "Si_O_Si_bridges": 42, "oxygens_on_one_Si": 12, "O_O_bonds": 0}, "structure_from_the_learned_potentials": {"cell_angstrom": [10.5, 10.5, 30.0], "elements": "Si O O Si Si O O O O Si O O O Si O Si O Si O O O O Si O Si Si Si Si O O Si O O O Si Si Si Si O O O O Si O O O Si O O O O O O O O Si O O O O O O O O O Si O Si O Si O Si O O O Hf O O Hf O Hf Hf Hf O O Hf Hf O Hf O O O Hf O Hf O O O O O Hf Hf O O Hf O Hf O O O O O O Hf Hf O O Hf O O O O O Hf O Hf O O O Hf O Hf O O O Hf Hf O O Hf O O O O In O In O Ho Ho O O In O O O O In O O O In In O", "tags": "01111010111010101101110001110011001101001000010100111111110111100010000121221121212121122221121111212221221111211112212212112222221221121211212111111111111111111111", "positions_angstrom": [[6.169, 8.598, 8.88], [0.916, 1.424, 14.153], [9.766, 3.225, 9.968], [9.772, 10.064, 11.208], [8.831, 3.795, 13.887], [3.147, 6.063, 7.121], [0.402, 5.351, 11.052], [7.966, 6.501, 6.378], [5.504, 8.117, 10.299], [8.225, 7.918, 12.555], [10.11, 4.436, 14.698], [3.481, 0.656, 8.541], [7.434, 4.419, 14.502], [1.668, 5.991, 7.811], [9.663, 10.171, 15.089], [1.436, 3.488, 6.512], [0.572, 0.192, 11.877], [1.298, 1.445, 12.595], [7.749, 8.847, 9.071], [3.704, 0.494, 16.578], [4.972, 1.238, 10.568], [2.928, 5.462, 11.608], [9.06, 3.06, 6.858], [9.16, 4.525, 7.502], [2.323, 1.757, 8.728], [10.234, 3.91, 11.346], [4.246, 4.965, 12.437], [1.715, 6.264, 10.863], [2.502, 4.258, 5.499], [5.231, 5.897, 5.721], [8.876, 7.899, 9.741], [8.961, 4.171, 12.314], [0.892, 1.212, 9.25], [1.892, 6.64, 9.291], [5.339, 7.509, 11.775], [9.94, 1.232, 14.876], [6.396, 6.218, 6.865], [2.371, 8.041, 12.902], [6.425, 4.864, 7.802], [9.197, 1.808, 7.891], [8.696, 7.073, 13.837], [5.918, 7.503, 7.72], [6.14, 3.351, 7.225], [2.119, 2.193, 7.176], [5.834, 2.175, 8.295], [2.928, 2.749, 9.895], [3.899, 4.96, 6.148], [1.845, 6.882, 13.903], [10.445, 3.09, 5.917], [4.702, 3.563, 6.476], [3.952, 7.857, 18.19], [2.879, 1.41, 12.237], [1.598, 7.747, 11.508], [0.781, 2.886, 12.03], [5.476, 5.884, 11.845], [3.814, 2.214, 11.186], [4.488, 3.432, 12.002], [9.036, 0.737, 10.357], [7.493, 2.953, 6.342], [4.398, 5.161, 14.079], [6.563, 7.945, 12.828], [10.095, 8.88, 10.135], [5.242, 3.078, 16.33], [9.209, 6.753, 8.709], [0.376, 6.528, 6.89], [5.028, 0.92, 8.959], [8.357, 7.182, 11.112], [9.854, 1.72, 9.373], [5.696, 10.062, 8.459], [9.309, 6.097, 7.26], [1.32, 4.409, 7.872], [2.541, 1.377, 17.34], [7.368, 10.177, 22.684], [5.929, 8.684, 20.781], [2.114, 2.441, 24.449], [5.618, 3.813, 22.974], [1.67, 5.317, 16.244], [9.539, 7.244, 16.591], [3.87, 6.396, 24.077], [2.03, 8.773, 20.957], [2.118, 3.811, 22.976], [7.444, 2.882, 20.059], [9.117, 9.063, 22.976], [3.476, 2.048, 18.617], [5.621, 5.251, 24.5], [7.071, 6.682, 20.589], [2.074, 6.652, 17.797], [7.366, 7.651, 22.492], [0.37, 6.398, 24.077], [0.365, 7.65, 22.492], [9.118, 7.692, 24.45], [5.067, 6.306, 20.377], [5.802, 7.857, 17.4], [5.62, 0.001, 24.499], [3.833, 4.771, 19.943], [5.21, 7.992, 15.492], [6.484, 1.013, 19.914], [9.137, 3.801, 20.913], [2.115, 7.691, 24.452], [0.412, 5.86, 18.67], [2.117, 9.062, 22.978], [7.37, 6.398, 24.076], [3.863, 7.65, 22.493], [7.352, 5.03, 19.389], [0.368, 1.148, 24.074], [0.368, 10.176, 22.686], [0.265, 2.73, 20.36], [9.16, 6.57, 20.378], [1.59, 1.07, 20.552], [0.74, 3.153, 18.558], [0.364, 2.399, 22.49], [3.993, 10.196, 19.845], [9.25, 1.439, 20.038], [0.327, 3.684, 16.746], [0.57, 7.21, 20.428], [9.118, 0.001, 24.5], [3.861, 2.399, 22.49], [7.599, 9.846, 19.575], [0.37, 4.927, 22.687], [2.119, 0.0, 24.5], [2.307, 3.669, 20.839], [5.615, 2.443, 24.445], [6.336, 9.726, 17.765], [3.896, 8.204, 20.279], [2.121, 5.25, 24.501], [3.868, 1.149, 24.075], [9.115, 2.443, 24.446], [3.868, 4.926, 22.686], [5.616, 7.692, 24.448], [9.118, 3.813, 22.974], [6.669, 6.115, 16.634], [7.369, 1.149, 24.073], [3.867, 10.175, 22.686], [9.149, 9.195, 20.845], [2.505, 6.454, 20.012], [5.617, 9.063, 22.975], [3.503, 1.406, 20.542], [7.364, 2.402, 22.489], [5.369, 3.508, 20.672], [8.924, 6.172, 18.257], [9.119, 5.251, 24.5], [0.699, 8.342, 18.82], [7.369, 4.928, 22.684], [1.689, 8.097, 16.408], [7.057, 4.014, 16.623], [7.39, 7.659, 18.834], [6.45, 6.383, 14.526], [2.321, 9.445, 13.65], [3.298, 9.167, 15.484], [5.51, 1.256, 17.784], [8.858, 2.154, 14.005], [3.995, 7.908, 12.536], [3.593, 4.23, 15.955], [2.216, 2.663, 16.374], [9.023, 4.522, 17.195], [9.057, 9.956, 18.248], [9.978, 2.004, 16.278], [10.337, 9.235, 16.787], [1.337, 0.374, 17.723], [7.212, 2.608, 18.113], [8.783, 9.424, 12.341], [0.215, 10.285, 19.6], [0.104, 6.505, 14.903], [3.594, 5.107, 17.991]]}, "structure_after_r2SCAN": {"cell_angstrom": [10.5, 10.5, 30.0], "elements": "Si O O Si Si O O O O Si O O O Si O Si O Si O O O O Si O Si Si Si Si O O Si O O O Si Si Si Si O O O O Si O O O Si O O O O O O O O Si O O O O O O O O O Si O Si O Si O Si O O O Hf O O Hf O Hf Hf Hf O O Hf Hf O Hf O O O Hf O Hf O O O O O Hf Hf O O Hf O Hf O O O O O O Hf Hf O O Hf O O O O O Hf O Hf O O O Hf O Hf O O O Hf Hf O O Hf O O O O In O In O Ho Ho O O In O O O O In O O O In In O", "tags": "01111010111010101101110001110011001101001000010100111111110111100010000121221121212121122221121111212221221111211112212212112222221221121211212111111111111111111111", "positions_angstrom": [[6.169, 8.598, 8.88], [0.99, 1.488, 14.15], [9.776, 3.232, 9.96], [9.814, 10.079, 11.204], [8.894, 3.847, 13.888], [3.147, 6.063, 7.121], [0.433, 5.369, 11.054], [7.966, 6.501, 6.378], [5.475, 8.144, 10.283], [8.221, 7.97, 12.547], [10.195, 4.498, 14.663], [3.481, 0.656, 8.541], [7.523, 4.489, 14.528], [1.668, 5.991, 7.811], [9.761, 10.25, 15.115], [1.436, 3.488, 6.512], [0.611, 0.22, 11.871], [1.336, 1.479, 12.585], [7.749, 8.847, 9.071], [3.898, 0.638, 16.562], [4.988, 1.255, 10.562], [2.968, 5.499, 11.604], [9.06, 3.06, 6.858], [9.16, 4.525, 7.502], [2.323, 1.757, 8.728], [10.255, 3.93, 11.333], [4.3, 5.014, 12.418], [1.741, 6.293, 10.872], [2.502, 4.258, 5.499], [5.231, 5.897, 5.721], [8.891, 7.912, 9.735], [8.989, 4.196, 12.308], [0.892, 1.212, 9.25], [1.892, 6.64, 9.291], [5.347, 7.552, 11.766], [10.024, 1.309, 14.894], [6.396, 6.218, 6.865], [2.384, 8.081, 12.917], [6.425, 4.864, 7.802], [9.197, 1.808, 7.891], [8.652, 7.126, 13.85], [5.918, 7.503, 7.72], [6.14, 3.351, 7.225], [2.119, 2.193, 7.176], [5.834, 2.175, 8.295], [2.945, 2.765, 9.874], [3.899, 4.96, 6.148], [1.823, 6.923, 13.889], [10.445, 3.09, 5.917], [4.702, 3.563, 6.476], [4.155, 8.032, 18.208], [2.915, 1.454, 12.225], [1.621, 7.78, 11.511], [0.805, 2.908, 12.011], [5.52, 5.932, 11.81], [3.844, 2.253, 11.168], [4.526, 3.479, 11.967], [9.049, 0.744, 10.368], [7.493, 2.953, 6.342], [4.483, 5.225, 14.054], [6.567, 8.045, 12.78], [10.111, 8.9, 10.118], [5.402, 3.264, 16.405], [9.209, 6.753, 8.709], [0.376, 6.528, 6.89], [5.028, 0.92, 8.959], [8.384, 7.214, 11.119], [9.854, 1.72, 9.373], [5.696, 10.062, 8.459], [9.309, 6.097, 7.26], [1.32, 4.409, 7.872], [2.739, 1.524, 17.32], [7.558, 10.41, 22.676], [6.123, 8.884, 20.766], [2.304, 2.674, 24.441], [5.808, 4.046, 22.966], [1.775, 5.459, 16.273], [9.759, 7.413, 16.617], [4.06, 6.629, 24.069], [2.216, 9.006, 20.944], [2.308, 4.044, 22.968], [7.661, 3.061, 20.04], [9.307, 9.296, 22.969], [3.664, 2.212, 18.582], [5.81, 5.484, 24.492], [7.259, 6.88, 20.607], [2.239, 6.824, 17.785], [7.556, 7.884, 22.484], [0.56, 6.631, 24.069], [0.555, 7.883, 22.484], [9.308, 7.926, 24.442], [5.26, 6.5, 20.391], [5.975, 8.027, 17.387], [5.81, 0.234, 24.491], [4.024, 4.991, 19.931], [5.327, 8.09, 15.484], [6.686, 1.194, 19.885], [9.339, 4.038, 20.908], [2.305, 7.924, 24.444], [0.596, 6.084, 18.741], [2.307, 9.295, 22.97], [7.56, 6.631, 24.068], [4.052, 7.883, 22.485], [7.544, 5.207, 19.389], [0.558, 1.382, 24.066], [0.558, 10.409, 22.678], [0.478, 2.998, 20.349], [9.328, 6.805, 20.385], [1.79, 1.317, 20.537], [0.941, 3.373, 18.53], [0.554, 2.632, 22.482], [4.19, 10.411, 19.844], [9.472, 1.699, 20.008], [0.476, 3.777, 16.705], [0.749, 7.451, 20.42], [9.308, 0.234, 24.492], [4.051, 2.632, 22.483], [7.77, 10.01, 19.534], [0.56, 5.16, 22.679], [2.308, 0.233, 24.493], [2.494, 3.909, 20.833], [5.805, 2.676, 24.437], [6.487, 9.897, 17.743], [4.084, 8.421, 20.267], [2.311, 5.483, 24.494], [4.058, 1.382, 24.067], [9.305, 2.676, 24.438], [4.058, 5.159, 22.678], [5.806, 7.925, 24.44], [9.308, 4.046, 22.966], [6.874, 6.295, 16.632], [7.559, 1.382, 24.065], [4.057, 10.408, 22.679], [9.335, 9.431, 20.834], [2.699, 6.678, 20.003], [5.807, 9.296, 22.968], [3.709, 1.626, 20.53], [7.553, 2.635, 22.482], [5.529, 3.685, 20.637], [9.114, 6.349, 18.286], [9.309, 5.484, 24.492], [0.858, 8.569, 18.811], [7.559, 5.161, 22.676], [1.959, 8.29, 16.421], [7.231, 4.204, 16.677], [7.556, 7.825, 18.822], [6.531, 6.459, 14.532], [2.376, 9.491, 13.652], [3.498, 9.344, 15.42], [5.697, 1.434, 17.78], [8.927, 2.209, 14.028], [4.006, 7.922, 12.544], [3.736, 4.365, 15.977], [2.375, 2.781, 16.324], [9.232, 4.711, 17.198], [9.229, 10.143, 18.228], [10.09, 2.102, 16.286], [10.575, 9.406, 16.804], [1.516, 0.554, 17.719], [7.422, 2.759, 18.102], [8.844, 9.448, 12.352], [0.383, 10.53, 19.602], [0.109, 6.574, 14.906], [3.777, 5.312, 17.974]]}, "notes_on_the_results": {"known_limit": "Where our DFT code holds a lanthanide's 4f shell in the core, it uses pslibrary's PAW files with an added f projector. That projector was set by agreement with VASP, so a repeat in VASP isn't wholly independent. "}, "run_times": ["melt and quench of 2 cells with the learned potential PET-MAD, 64 runs (164 atoms): 1,989 to 6,169 s each on 4 vCPUs (AMD EPYC, Intel Xeon).", "r²SCAN relaxation in our DFT code, 128 runs (164 atoms): 141 to 1,187 s each on 16 vCPUs (AMD EPYC, Intel Xeon).", "HSE06 single point in our DFT code, 4 runs (164 atoms): 423 to 1,317 s each on 16 vCPUs (AMD EPYC, Intel Xeon)."]}